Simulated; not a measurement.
{"formula": "PdCu6Zn2", "space_group": "Immm", "property": "orbital make-up of the electronic states", "method": {"name": "r²SCAN, with Löwdin's projections of the states", "program": "our DFT code", "known_error": "In our tests on 61 crystals, our DFT code and VASP agreed within 0.05 eV on a centre and 1 point on a share nine times in ten, but another choice of orbitals often changes a share by 10 to 60% of itself, and typically moves a centre by 0.1 eV, or by 0.3 for an early metal's d and 0.7 for a metal's p."}, "notes": ["Our DFT code projects the states on free atoms' orbitals, made orthogonal by Löwdin's method, and our own script averages over energy, so counts and shares are approximate.", "A shell's centre is the mean energy of the middle 80% of its filled states, over all its element's atoms, and its marks are the means around their 10% and 90% points. Its count includes its share of the bonds, so a formally empty shell has one too.", "In our tests against measurement (in arXiv:1505.05245 and arXiv:2007.11150), r²SCAN put the d states of Zn and Cd 1.6 to 3.2 eV too high.", "Energies are from the Fermi level, and states are counted down to −12 eV, or −17 for Zn 3d. A shell may have gaps between its marks, so its centre is a mean and needn't be a level. Weight in a distant band can pull a mark far out, and the centre too.", "Densities of states are of both spins, and are converged to about 5%, except beside narrow peaks and in dips. Those at the Fermi level are averaged over about 0.1 eV, so beside a steep edge they take in its tail."], "caution": "Some of these results are doubtful; see the notes after them.", "values": {"filled_shells": {"Pd 4d": {"electrons_per_atom": 9.5, "centre_eV": -3.17, "lower_mark_eV": -5.2, "upper_mark_eV": -1.2}, "Cu 3d": {"electrons_per_atom": 9.8, "centre_eV": -3.07, "lower_mark_eV": -4.5, "upper_mark_eV": -1.9}, "Zn 3d": {"electrons_per_atom": 10.0, "centre_eV": -7.76, "lower_mark_eV": -8.1, "upper_mark_eV": -7.1}}, "states_at_the_fermi_level_per_eV_per_atom": 0.31, "mean_states_per_eV_per_atom_in_ranges_from_the_fermi_level": {"−1.5 to 0 eV": 0.43, "−0.3 to 0 eV": 0.31, "0 to 0.3 eV": 0.29, "0 to 1.5 eV": 0.27}, "shares_at_the_fermi_level_percent": {"Cu 3d": 22, "Pd 4d": 11, "Zn 3d": 1, "the rest": 66}, "states_at_the_fermi_level_per_eV_per_atom_of_its_element": {"Pd 4d": 0.3, "Cu 3d": 0.1, "Zn 3d": 0.007}}, "structure": {"cell": {"a": 2.658, "b": 7.827, "c": 10.646}, "sites": [["Pd", "2a", 0, 0, 0], ["Cu", "4g", 0, 0.3341, 0], ["Cu", "8l", 0, 0.3295, 0.3312], ["Zn", "4i", 0, 0, 0.3331]], "relaxed_in": "r²SCAN", "starting_structure": "a calculated one from the Alexandria database"}, "ground_state": {"method": "r²SCAN", "program": "our DFT code", "energy_above_hull_meV_per_atom": 77, "magnetic_order": "none"}, "notes_on_the_results": {"notes": ["Within 1.5 eV of the Fermi level the density of states, per eV and atom and averaged over about 0.1 eV, is highest (0.78) at the lower end of that range. Within 1.5 eV of the Fermi level it is lowest (0.23) at the upper end of that range.", "The rest of the states lies in shells that aren't named, such as most elements' outer s, or in no orbital, as between the atoms. At the Fermi level it is so large that the named shells are a poor description. Most metals' empty p shells aren't projected on, so their neighbours' counts and shares take in part of that weight."]}, "run_times": {"this_property": ["Our DFT code, r²SCAN single point with density of states (9 atoms, 14×14×14 k-mesh, 26×26×26 k-mesh for the density of states): 3.2 min on 16 vCPUs (Intel Xeon)."]}}